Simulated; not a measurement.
{"formula": "LiBa2GaO4", "space_group": "P2_1/m", "property": "spin–orbit splittings at the band edges", "method": {"name": "r²SCAN with spin–orbit coupling", "program": "dft", "known_error": "In our tests on 11 semiconductors with no atom heavier than tellurium, r²SCAN's split-off energies were typically 5% under the measured ones (in Carrier and Wei, arXiv:cond-mat/0403409), while its gaps are usually too narrow, and its spin splittings have had only one test against measurement (Sakano et al., arXiv:1205.3005)."}, "notes": ["The bands, and so the gap, were made self-consistent with spin–orbit coupling, with no atom moved.", "The crystal has an inversion, which with time reversal keeps every level twofold, so no band's spins are split.", "Coordinates of k are in the reciprocal axes of the conventional cell.", "The remaining notes are on the crystal's structure and ground state.", "The gap in r²SCAN is typically 20 to 30% too narrow, by our tests."], "structure": {"cell": {"a": 6.226, "b": 5.846, "c": 7.249, "beta": 109.75}, "sites": [["Li", "2e", 0.1647, 0.25, 0.3545], ["Ba", "2e", 0.703, 0.25, 0.4193], ["Ba", "2e", 0.767, 0.25, 0.9412], ["Ga", "2e", 0.2135, 0.25, 0.793], ["O", "2e", 0.3857, 0.25, 0.0577], ["O", "2e", 0.3826, 0.25, 0.6196], ["O", "4f", 0.0142, 0.0036, 0.7362]], "relaxed_in": "r²SCAN", "starting_structure": "a guess, made by putting other elements into another crystal's structure, and relaxing or resizing it with learned potentials"}, "values": {"r²SCAN_gap_without_the_coupling_eV": 4.19, "r²SCAN_gap_with_the_coupling_eV": 4.19, "valence_top_at": "Γ", "conduction_bottom_at": "zone-boundary point k = (0.5, 0, 0)", "valence_spin_splitting_meV": 0, "valence_spin_splitting_coefficient_α_eV_Å": 0, "conduction_spin_splitting_meV": 0, "conduction_spin_splitting_coefficient_α_eV_Å": 0}, "ground_state": {"method": "r²SCAN", "program": "dft", "energy_above_hull_meV_per_atom": 0, "magnetic_order": "none"}, "notes_on_the_results": {"notes": ["Without the coupling, neither edge is a threefold level that lies clear of the other bands, so no split-off energy is given."]}, "run_times": {"this_property": ["r²SCAN+SOC single point with band energies (16 atoms, 36 k-points, with a search for the band edges over many further k-points): 10 s on 16 vCPUs (AMD EPYC)."]}}